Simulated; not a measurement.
{"formula": "NiTiO3", "space_group": "R-3", "property": "relaxed structure and ground state", "method": {"name": "BEEF-vdW", "program": "VASP 6.6.1", "in_general": "The crystal is relaxed with density functional theory in VASP, a plane-wave PAW code, using BEEF-vdW, a nonlocal van der Waals functional that was trained on molecules, solids and surfaces, with spin. DFT starts from a learned potential's guess (PET-MAD or PET-OMat) where that lies near the starting structure, and from the starting structure too where the guess goes far. A few collinear magnetic orders are tried wherever a moment survives, and the relaxation keeps the starting symmetry unless such an order lowers it. All this is at 0 K, for perfectly ordered crystals, without zero-point energy, spin–orbit coupling or a Hubbard U. VASP gives the energies, forces and stresses, and our own optimiser moves the atoms and the cell, with the stress corrected for the finite cutoff."}, "caution": "Some of these results are doubtful; see the notes after them.", "structure": {"cell": {"a": 5.085, "c": 13.942}, "sites": [["Ni", "6c", 0, 0, 0.151], ["Ti", "6c", 0, 0, 0.3579], ["O", "18f", 0.0148, 0.699, 0.2532]], "relaxed_in": "BEEF-vdW", "starting_structure": "a measured one from the Crystallography Open Database", "before_relaxation": {"space_group": "R-3", "cell": {"a": 5.032, "c": 13.792}, "sites": [["Ni", "6c", 0, 0, 0.1494], ["Ti", "6c", 0, 0, 0.3555], ["O", "18f", 0.0178, 0.7027, 0.2545]]}}, "values": {"volume_Å3_per_atom": 10.4, "density_g_per_cm3": 4.93, "formation_energy_eV_per_atom": -2.101, "band_gap_eV": 1.41, "least_direct_gap_eV": 1.43, "magnetic_order": "antiferromagnetic", "net_spin_moment_μB_per_formula_unit": 0.0, "largest_atomic_spin_moment_μB": 1.54}, "measured": ["Measured at an unlisted temperature: a = 5.032 Å and c = 13.792 Å (Liferovich and Mitchell, Physics and Chemistry of Minerals, 2005; COD 9007389). The relaxed volume is 3.2% larger. In the measured cell, the relaxed fractional coordinates put every atom within 0.04 Å of its measured place."], "notes_on_the_results": {"notes": ["Relaxed NiTiO₃: space group R-3, 10 atoms in the primitive cell, 10.40 Å³ per atom, 4.93 g/cm³", "Neighbours: Ni has 6 O (3 at 2.07 and 3 at 2.12 Å) [NiO₆ octahedron, angles 80 to 99°]. Ti has 6 O (3 at 1.88 and 3 at 2.14 Å) [TiO₆ octahedron, uneven bonds, angles 79 to 104°]. O has 2 Ti at 1.88 and 2.14 Å and 2 Ni at 2.07 and 2.12 Å. The shortest Ni–Ti distance is 2.89 Å, Ni–Ni 2.97 Å and Ti–Ti 3.01 Å.", "Formation energy: −2.101 eV per atom, from ferromagnetic fcc Ni (space group Fm-3m), hcp Ti (space group P6_3/mmc) and O₂ molecules.", "Magnetism: antiferromagnetic, with no net moment. Spins are opposed in all of the Ni–Ni pairs at 2.97 Å and in all at 4.21 Å. The spins form alternating (012) layers, 1.5 to 2.2 Å apart. The moments within atomic spheres, whose radii are about 0.4 of each atom's shortest bond and so grow with it, are Ni ±1.54 μB.", "This is the lowest state found from nine collinear starts. On the structure relaxed from parallel spins, rougher runs with fewer k-points give the states these energies in meV per Ni, by the share of Ni–Ni pairs that are opposed: none at 2.97 Å and all at 4.19 Å, −7.1; this order (all at 2.97 Å and all at 4.19 Å), −6.7; all at 2.97 Å and none at 4.19 Å, −6.0; 2/3 at 2.97 Å and none at 4.19 Å, −5.8; parallel, 0. With each relaxed and with the full k-points, this state lies 7.2 meV per Ni below parallel spins. The order that is lowest in the list has no final run to set against this one, so the pattern of the opposed spins is in doubt. The list leaves out further states, from −3.9 up.", "Band gap (BEEF-vdW): 1.41 eV, indirect, from a point near k = (0.12, 0.37, 0.57) to the zone-boundary point k = (0, 0.5, 1). At their nearest, the two edges' k-points lie 0.26 Å⁻¹ apart. The least direct gap is 1.43 eV, at the zone-boundary point k = (0, 0.5, 1). Here k is in the reciprocal axes of the conventional cell."], "on_the_method": {"caveats": ["The order that is lowest in the list has no final run to set against this one, so the pattern of the opposed spins is in doubt."]}}, "run_times": {"this_calculation": ["VASP, BEEF-vdW single point, 7 runs (10 atoms): from 29 s (50 k-points, light settings) to 3.5 min (6×6×6 k-mesh, spin-polarised) on 16 vCPUs, summing to 9.8 min.", "VASP, BEEF-vdW single point, 6 runs (20 atoms, spin-polarised, light settings): from 62 s (25 k-points) to 2.8 min (32 k-points) on 32 vCPUs, summing to 12 min.", "The learned potential PET-OMat, finite-difference Hessian to precondition DFT's relaxation, 2 runs (10 atoms): 8 to 10 s each on 4 vCPUs (AMD EPYC).", "VASP, BEEF-vdW relaxation, 2 runs (10 atoms, 4×4×4 k-mesh, spin-polarised, 3 steps): 3.5 to 3.6 min each on 16 vCPUs (AMD EPYC).", "VASP, BEEF-vdW single point with band energies (10 atoms, 6×6×6 k-mesh, bands at 113 k-points, spin-polarised): 4.7 min on 16 vCPUs (AMD EPYC).", "Together these used 12 vCPU-hours."]}}